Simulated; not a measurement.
{"formula": "Mn(NH2SO3)2·4H2O", "space_group": "P2_1/c", "property": "orbital make-up of the electronic states", "method": {"name": "r²SCAN+U+rVV10 (U = 1.7 eV on Mn), with Löwdin's projections of the states", "program": "our DFT code", "known_error": "In our tests on eleven compounds of Cr to Ni, VASP's U, which acts on other orbitals than our DFT code's, gave the d states 1 to 9 points more of the valence edge, in one made the lowest empty state another band's, and moved the d states' centre up by up to 0.4 eV and the anion's p down by up to 0.6 in the five where those were compared, while another choice of orbitals often changes a share by 10 to 60% of itself."}, "notes": ["Our DFT code projects the states on free atoms' orbitals, made orthogonal by Löwdin's method, and our own script averages over energy, so counts and shares are approximate.", "A shell's centre is the mean energy of the middle 80% of its filled states, over all its element's atoms, and its marks are the means around their 10% and 90% points. Its count includes its share of the bonds, so a formally empty shell has one too.", "What a shell has below the lowest energy that is counted, as in the 2s bands of N, O and F, is left out, so its count can be short.", "Energies are from the valence-band top, and states are counted down to −12 eV. A shell may have gaps between its marks, so its centre is a mean and needn't be a level. Weight in a distant band can pull a mark far out, and the centre too.", "The U lowers the filled states of the shell that it acts on and raises the empty ones, so these figures depend on its size.", "The shares of the highest filled and the lowest empty state are means over any states that are degenerate with them. Those within 0.3 eV can differ, since a flatter band nearby can outweigh that state.", "The remaining notes are on the crystal's structure and ground state.", "In our tests on oxides of divalent Mn or Ni, the gap in r²SCAN with a U was mostly too narrow, by up to 1.8 eV.", "r²SCAN+U+rVV10 can choose the wrong magnetic order, or give one to a crystal that really has none."], "caution": "Some of these results are doubtful; see the notes after them.", "structure": {"cell": {"a": 6.014, "b": 5.202, "c": 15.25, "beta": 91.97}, "sites": [["N", "4e", 0.2602, 0.0688, 0.3133], ["H", "4e", 0.1068, 0.1277, 0.2898], ["H", "4e", 0.2375, 0.7162, 0.1275], ["H", "4e", 0.2291, 0.5597, 0.0395], ["H", "4e", 0.3091, 0.1933, 0.4236], ["H", "4e", 0.4133, 0.2183, 0.0176], ["H", "4e", 0.3759, 0.1176, 0.2688], ["Mn", "2a", 0, 0, 0], ["S", "4e", 0.254, 0.7507, 0.3245], ["O", "4e", 0.0624, 0.7073, 0.3795], ["O", "4e", 0.2268, 0.7346, 0.0637], ["O", "4e", 0.2186, 0.6315, 0.2379], ["O", "4e", 0.2771, 0.2309, 0.4856], ["O", "4e", 0.4674, 0.6809, 0.3649]], "relaxed_in": "r²SCAN+U+rVV10 (U = 1.7 eV on Mn)", "starting_structure": "a calculated one from the Materials Project"}, "values": {"filled_shells": {"N 2p": {"electrons_per_atom": 4.2, "centre_eV": -5.57, "lower_mark_eV": -9.5, "upper_mark_eV": -1.7}, "H 1s": {"electrons_per_atom": 0.4, "centre_eV": -8.1, "lower_mark_eV": -9.7, "upper_mark_eV": -5.2}, "Mn 3d": {"electrons_per_atom": 5.2, "centre_eV": -1.95, "lower_mark_eV": -5.0, "upper_mark_eV": -0.2}, "S 3p": {"electrons_per_atom": 1.3, "centre_eV": -7.57, "lower_mark_eV": -9.3, "upper_mark_eV": -5.2}, "O 2p": {"electrons_per_atom": 5.0, "centre_eV": -4.51, "lower_mark_eV": -8.5, "upper_mark_eV": -1.9}}, "shares_within_0.3_eV_of_the_valence_band_top_percent": {"Mn 3d": 63, "O 2p": 31, "H 1s": 1, "the rest": 5}, "shares_within_0.3_eV_of_the_conduction_band_bottom_percent": {"H 1s": 39, "O 2p": 3, "the rest": 57}, "shares_of_the_highest_filled_state_percent": {"Mn 3d": 61, "O 2p": 35, "the rest": 4}, "shares_of_the_lowest_empty_state_percent": {"H 1s": 39, "O 2p": 2, "the rest": 59}, "other_spins_edge_below_the_valence_band_top_eV": 1.51, "other_spins_edge_above_the_conduction_band_bottom_eV": 0.19, "top_and_bottom_have_opposite_spins": false}, "ground_state": {"method": "r²SCAN+U+rVV10", "program": "our DFT code", "energy_above_hull_meV_per_atom": 60, "magnetic_order": "ferromagnetic", "kind_of_order_is_decided_in_this_method": false}, "notes_on_the_results": {"notes": ["The rest of the states lies in shells that aren't named, such as most elements' outer s, or in no orbital, as between the atoms. At the conduction-band bottom it is so large that the named shells are a poor description. Most metals' empty p shells aren't projected on, so their neighbours' counts and shares take in part of that weight.", "The remaining notes are on the crystal's structure and ground state.", "The magnetic order is undecided, since the lowest states are too close to rank with confidence.", "The gap depends on the order: in r²SCAN+U+rVV10 and on the same k-points, another state, with opposed spins and no net moment, has a gap that is 0.19 eV wider."]}, "run_times": {"this_property": ["Our DFT code, r²SCAN+U+rVV10 single point with density of states (54 atoms, 60 k-points, 396-point k-mesh for the density of states, spin-polarised): 2.5 min on 16 vCPUs (AMD EPYC)."]}}